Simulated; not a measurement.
{"formula": "C8H8CuN10O4", "space_group": "P2_1/c", "property": "band gap", "method": {"name": "HSE06, without phonons or spin–orbit coupling", "program": "dft", "known_error": "In our tests on nine magnetic oxides of copper, HSE06's gap was always wider than the measured one, by 1.4 eV on average."}, "notes": ["The least direct gap is taken within one spin.", "Excitations within a partly filled d shell can absorb light far below this gap.", "Coordinates of k are in the reciprocal axes of the conventional cell.", "The remaining notes are on the crystal's structure and ground state.", "r²SCAN+rVV10 can choose the wrong magnetic order, or give one to a crystal that really has none."], "caution": "The crystal's structure or ground state is in some doubt; see the notes after the results.", "values": {"band_gap_eV": 3.5, "gap_type": "between opposite spins", "valence_top_at": "zone-boundary point k = (0.5, 0, 0)", "conduction_bottom_at": "zone-boundary point k = (0.5, 0.5, −0.5)", "least_direct_gap_eV": 3.55, "least_direct_gap_at": "zone-boundary point k = (0.5, 0, 0)", "sizes_of_the_largest_moments_within_atomic_spheres_μB": {"Cu": 0.76}}, "structure": {"cell": {"a": 6.907, "b": 13.568, "c": 6.766, "beta": 98.76}, "sites": [["Cu", "2a", 0, 0, 0], ["C", "4e", -0.0288, 0.2221, 0.0209], ["C", "4e", 0.0845, 0.1968, 0.5038], ["C", "4e", 0.288, 0.5644, 0.2142], ["C", "4e", 0.2553, 0.1695, 0.9668], ["O", "4e", 0.19, 0.5154, 0.8526], ["O", "4e", 0.4048, 0.6176, 0.7652], ["N", "4e", 0.0796, 0.139, -0.0025], ["N", "4e", 0.2119, 0.5346, 0.3442], ["N", "4e", 0.2623, 0.2318, 0.4694], ["N", "4e", 0.3228, 0.5773, 0.8921], ["N", "4e", 0.3866, 0.6046, 0.0852], ["H", "4e", 0.0568, 0.119, 0.5129], ["H", "4e", 0.1787, 0.7176, 0.4545], ["H", "4e", 0.375, 0.123, 0.9411], ["H", "4e", 0.38, 0.1901, 0.4477]], "relaxed_in": "r²SCAN+rVV10", "starting_structure": "a measured one from the Crystallography Open Database"}, "ground_state": {"method": "r²SCAN+rVV10", "program": "dft", "energy_above_hull_meV_per_atom": 445, "band_gap_eV": 1.88, "magnetic_order": "ferromagnetic", "kind_of_order_is_decided_in_this_method": false}, "notes_on_the_results": {"notes": ["The valence top is in the majority spin, and the conduction bottom in the other.", "The remaining notes are on the crystal's structure and ground state.", "Its volume ends 5% smaller and its cell's c ends 6% shorter than in the measured structure from which it began. The calculation leaves out thermal and zero-point expansion.", "The magnetic order is undecided, since the lowest states are too close to rank with confidence."]}, "run_times": {"this_property": ["HSE06 single point with band energies (62 atoms, 12 k-points, bands at 7 k-points, spin-polarised): 75 s on 32 vCPUs (Intel Xeon)."]}}